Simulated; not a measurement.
{"formula": "Rh5Sn", "space_group": "C2/m", "property": "electric field gradients and quadrupole couplings", "method": {"name": "r²SCAN", "program": "dft", "known_error": "In our tests on 74 crystals, 83 quadrupole couplings of various elements lay typically 10% from the measured ones, and within 25% four times in five, though small ones can be far off."}, "notes": ["The gradients are for atoms at rest. Vzz is the tensor's principal value of largest size. A site's number counts its element's sites in the structure's order.", "Spin–orbit coupling is left out, which can move the gradients at and beside Sn. In our tests it moved some heavy elements' by next to nothing, and Bi's in Bi₂Se₃ by over half."], "caution": "Some of these results are doubtful; see the notes after them.", "values": {"sites": {"Rh1": {"Vzz_1e21_V_per_m2": 3.84, "asymmetry": 0.01, "Vzz_axis": "towards a neighbouring Rh"}, "Rh2": {"Vzz_1e21_V_per_m2": -2.34, "asymmetry": 0.75, "Vzz_axis": "along a"}, "Rh3": {"Vzz_1e21_V_per_m2": 2.76, "asymmetry": 0.72, "Vzz_axis": "towards a neighbouring Rh"}, "Sn": {"Vzz_1e21_V_per_m2": -2.68, "asymmetry": 0.26}}}, "structure": {"cell": {"a": 8.659, "b": 3.901, "c": 5.48, "beta": 108.24}, "sites": [["Rh", "2a", 0, 0, 0], ["Rh", "4i", 0.3297, 0, 0.1581], ["Rh", "4i", 0.3317, 0, 0.6743], ["Sn", "2c", 0, 0, 0.5]], "relaxed_in": "r²SCAN", "starting_structure": "a calculated one from the Alexandria database"}, "ground_state": {"method": "r²SCAN", "program": "dft", "energy_above_hull_meV_per_atom": 54, "magnetic_order": "none"}, "notes_on_the_results": {"notes": ["By Löwdin's projections, Rh1's d orbitals hold 8.25 electrons, and dxy + dx²−y² − (dxz + dyz)/2 − dz² is +0.12, with z along the axis of Vzz; Rh2's d orbitals hold 8.24 electrons, and dxy + dx²−y² − (dxz + dyz)/2 − dz² is −0.03, with z along the axis of Vzz; Rh3's d orbitals hold 8.31 electrons, and dxy + dx²−y² − (dxz + dyz)/2 − dz² is +0.08, with z along the axis of Vzz. These counts move charge from anions to cations, so they compare only between sites with like neighbours, and to about 0.03 electron. A positive imbalance makes Vzz more positive, but uneven p orbitals, which aren't counted, often outweigh it.", "At Sn, a coarser mesh of k-points may change the gradient by up to a quarter, or by 0.04 × 10²¹ V/m² where it is small.", "The remaining notes are on the crystal's structure and ground state.", "Another structure of this formula, one from Alexandria in space group Cmmm, lies 18 meV per atom below the crystal."]}, "run_times": {"this_property": ["r²SCAN single point with electric field gradients, 2 runs (6 atoms): 10 s (2,160 k-points) and 38 s (4,500 k-points) on 16 vCPUs (Intel Xeon).", "r²SCAN single point (6 atoms, 972 k-points): 50 s on 4 vCPUs (Intel Xeon).", "Together these used 16 vCPU-minutes."]}}